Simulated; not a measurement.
{"title": "First ligand exchange, on TiN(111), with a full layer of NH in the places of the next N: ZrCp(NMe₂)₃ binds at N–H and loses NMe₂ as HNMe₂", "sort": "first ligand exchange", "process": "Steps of this sort occur in a precursor's half-cycle of atomic layer deposition. These molecules and this surface are one of many combinations that were calculated for comparison, and need not be a working process.", "equation": "N–H* + ZrCp(NMe₂)₃ → N–Zr(C₅H₅)(NMe₂)₂* + HNMe₂", "notation": "A star marks what is bound to the surface. Cp is cyclopentadienyl and NMe₂ is dimethylamido.", "surface": "TiN(111), with a full layer of NH in the places of the next N", "molecules": ["ZrCp(NMe₂)₃, (cyclopentadienyl)tris(dimethylamido)zirconium", "HNMe₂, dimethylamine"], "series": [{"series": "on several surfaces: ZrCp(NMe₂)₃ binds at X–H and loses NMe₂ as HNMe₂", "what_changes": "the surface", "here": "TiN(111), with a full layer of NH in the places of the next N"}, {"series": "on TiN(111), with a full layer of NH in the places of the next N: M(C₅H₅)(NMe₂)₃ binds at N–H and loses NMe₂ as HNMe₂", "what_changes": "the central atom M", "here": "Zr"}, {"series": "on TiN(111), with a full layer of NH in the places of the next N: a precursor of Zr binds at N–H and loses NMe₂ as HNMe₂", "what_changes": "the rest of the precursor", "here": "ZrCp(NMe₂)₃"}], "method": {"slab": "The slab was cut from the bulk crystal, with 7 atomic layers, of which 4 are Ti. The lowest 3 are held at the bulk's places. A held layer of O covers its back. The cell has r²SCAN+rVV10's own lattice constants. The full, ordered layer is an idealised ending. For this record DFT relaxed all but the 48 held atoms of the slab's 120 (Ti₄₈N₄₈H₁₂O₁₂), in a periodic cell of 10.35 by 10.35 Å at 120° (0.93 nm²) that is 30 Å high.", "dft": "Plane-wave PAW DFT in our DFT code, with a cutoff of 540 eV (around which the plane waves fade out), a 3×3 mesh of k-points shifted from Γ by 0.5 and 0.5 of a step, Gaussian smearing of 0.2 eV and a dipole correction. Each gas is one molecule in a box, at the same cutoff. Structures were converged on r²SCAN+rVV10's own forces, to 0.03 eV/Å unless a doubt says otherwise, by our optimiser, in which a learned potential only chooses the next point. Each energy is then a single point with a search for lower electronic states, magnetic ones included. The values in rev-vdW-DF2 and RPBE are such single points on r²SCAN+rVV10's structures, and not those methods' own minima or saddles. RPBE has no dispersion term, so can put a state that dispersion binds, as it does a large adsorbed molecule, far too high.", "search": "Paths were searched with the potential PET-MAD (PET-MAD-S 1.6, learned from r²SCAN without spin), with D3(BJ) added. From 8 choices of reacting atoms it relaxed 224 poses with the bonds half made, tried to climb from 37 of them to saddles, and drove the bonds from 20 other starts, and found 23 paths, repeats included. The choices were of these sorts: at an NH bonded to three Ti, with that group's own hydrogen; at an NH bonded to three Ti, with the proton of a neighbour, an NH bonded to three Ti; at an NH bonded to three Ti, with that group's own hydrogen, from a start that also touches an NH bonded to three Ti. A second learned potential made 183 further searches for saddles and relaxed 200 poses of the adsorbed gas. 7 of the lowest paths were then tried in DFT. The record gives one that runs downhill from the gas if there is one, and otherwise the lowest, preferring those without side reactions. Each saddle has a negative curvature in DFT, and was followed down on both sides. A lower path, or another reaction altogether, may exist. Any barrier between the gas and the path's start wasn't searched for in DFT.", "zero_point_terms": "They are harmonic, from the vibrations of 19 atoms at and around the reacting bonds, with all the others held. Each is for r²SCAN+rVV10's own states, and needn't suit a method whose value is between others. None is given for a value whose free molecule isn't wholly among those atoms. ", "warnings": "The optimiser's points go through the program's interface for dynamics, which can warn of a trajectory's energy whenever the search jumps to an unrelated structure. A real change of electronic state at a given structure shows against its single point, and is then listed as a doubt."}, "known_errors": ["This sort of step missed our check against measurements. Against 4 measured apparent activation energies, of silanes with silica's OH and of water with Al–CH₃, with zero-point terms added, r²SCAN+rVV10 was off by 0.27 eV on average (31% of their mean size), and too low in 2. On the same structures the error was 0.26 eV (30%) in HSE06-D3(BJ), 0.28 eV (33%) in rev-vdW-DF2, 0.48 eV (56%) in RPBE. Of 5 differences over 0.3 eV between those cases, r²SCAN+rVV10 had the right sign in 3, and was off by 0.45 eV (55%) on average. One reference was measured in supercritical CO₂, and one is our slope through two measured rates. No barrier of a metal precursor, or on a nitride, was checked. As a rough test of energies, one molecule's ligand exchanges in r²SCAN+rVV10 released this share of a whole cycle's measured heat, which includes the film's condensation: 72% for Al₂O₃.", "In 97 random steps of this kind, searched with one potential, a second search with twice the tries found a path more than 0.1 eV lower, or one with no barrier, in 16, where barriers averaged 0.9 eV. Three slower ones hadn't ended, and neither search can find a mechanism that wasn't among its routes.", "On our structures, mostly of non-metals, VASP's single points repeated 133 of r²SCAN+rVV10's barriers to 0.008 eV on average (1% of their mean size), and 159 reaction energies to 0.012 eV (1%). A finer k-mesh moved such values by under 0.01 eV on average (under 1%), and by 0.17 eV at most.", "Energies are electronic ones, extrapolated to no smearing, with no zero-point, thermal or entropy terms and no spin–orbit coupling. They hold for this slab and coverage, and the slab's size wasn't varied for this case."], "doubts": ["Some of these results are doubtful; see the notes after them."], "reacting_bonds": {"site_and_mechanism": "at an NH bonded to three Ti, with that group's own hydrogen, from a start that also touches an NH bonded to three Ti (as the search began, since a pair that it drew together doesn't meet on the path)", "bonds_to_form": ["H102–N142", "Zr121–N101"], "bonds_to_break": ["N101–H102"], "pairs_that_the_search_drew_together": ["Zr121–N95"], "bonds_free_to_break_or_stay": ["Zr121–N142"]}, "outcome": "Two saddles were found on the path.", "values": [{"quantity": "barrier", "definition": "The energy of saddle 2 less that of the path's start. It's the path's largest rise from a minimum to a later saddle.", "eV": {"r²SCAN+rVV10": 1.47, "rev-vdW-DF2": 1.59, "RPBE": 2.71}, "agreement": "The slab's 2 methods with dispersion span 0.12 eV, or 8% of r²SCAN+rVV10's value.", "zero_point_term_to_add_eV": {"r²SCAN+rVV10": 0.08}}, {"quantity": "saddle's energy from the gas", "definition": "The energy of saddle 2 less that of the reactants apart. It's negative where the saddle lies below the gas's level.", "eV": {"r²SCAN+rVV10": 0.51, "rev-vdW-DF2": 0.78, "RPBE": 3.41}, "agreement": "The slab's 2 methods with dispersion agree on the sign, and span 0.27 eV, or 53% of r²SCAN+rVV10's value. RPBE, without dispersion, has the same sign as r²SCAN+rVV10."}, {"quantity": "reverse barrier", "definition": "The energy of saddle 2 less that of the path's end. It's the largest such rise on the way back from the path's end.", "eV": {"r²SCAN+rVV10": 0.13, "rev-vdW-DF2": 0.17, "RPBE": 0.24}, "agreement": "The slab's 2 methods with dispersion span 0.04 eV, or 31% of r²SCAN+rVV10's value.", "zero_point_term_to_add_eV": {"r²SCAN+rVV10": -0.01}}, {"quantity": "largest rise", "definition": "Each method's own largest rise from one state to a later one, between the reactants and the products, among the states that it calculated. In r²SCAN+rVV10 it's from the path's start to saddle 2.", "eV": {"r²SCAN+rVV10": 1.47, "rev-vdW-DF2": 1.59, "RPBE": 3.41}, "agreement": "The slab's 2 methods with dispersion span 0.12 eV, or 8% of r²SCAN+rVV10's value.", "zero_point_term_to_add_eV": {"r²SCAN+rVV10": 0.08}}, {"quantity": "adsorption energy", "definition": "The energy of the path's start less that of the reactants apart. It's negative where the gas binds, before it reacts. Only places near the reacting sites were searched.", "eV": {"r²SCAN+rVV10": -0.96, "rev-vdW-DF2": -0.81, "RPBE": 0.7}, "agreement": "The slab's 2 methods with dispersion agree on the sign, and span 0.15 eV, or 16% of r²SCAN+rVV10's value. RPBE, without dispersion, has the opposite sign to r²SCAN+rVV10."}, {"quantity": "reaction energy", "definition": "The energy of the products apart less that of the reactants apart. It's negative where the step releases energy. The surface after was relaxed from this path's end, and may not be in its lowest form.", "eV": {"r²SCAN+rVV10": -0.57, "rev-vdW-DF2": -0.36, "RPBE": 1.21}, "agreement": "The slab's 2 methods with dispersion agree on the sign, and span 0.21 eV, or 37% of r²SCAN+rVV10's value. RPBE, without dispersion, has the opposite sign to r²SCAN+rVV10."}, {"quantity": "reaction energy before anything leaves", "definition": "The energy of the path's end less that of the reactants apart.", "eV": {"r²SCAN+rVV10": 0.38, "rev-vdW-DF2": 0.61, "RPBE": 3.17}, "agreement": "The slab's 2 methods with dispersion agree on the sign, and span 0.23 eV, or 61% of r²SCAN+rVV10's value. RPBE, without dispersion, has the same sign as r²SCAN+rVV10."}, {"quantity": "desorption energy of what leaves", "definition": "The energy of the products apart less that of the path's end. It includes the surface's relaxation afterwards, and no barrier to it was searched for.", "eV": {"r²SCAN+rVV10": -0.95, "rev-vdW-DF2": -0.96, "RPBE": -1.96}, "agreement": "The slab's 2 methods with dispersion agree on the sign, and span 0.01 eV, or 1% of r²SCAN+rVV10's value. RPBE, without dispersion, has the same sign as r²SCAN+rVV10.", "zero_point_term_to_add_eV": {"r²SCAN+rVV10": -0.1}}], "notes": ["Where two minima follow each other on the path, the saddle between them wasn't located. They can differ in conformation or in bonding.", "A separate search over sites and conformers found no product of this equation alone that lies more than 0.05 eV below this path's.", "No rate is given, since the barrier or the vibrations that were calculated don't support one."], "states": {"about": "All of these are r²SCAN+rVV10's, unless a key names another method. An atom's number is its place in the cell, and a bonded neighbour is any atom within about 1.3 times the sum of the covalent radii, which at a saddle can be a mere contact. Energies count from the surface before the step, with any arriving gas far away. An imaginary wavenumber is from DFT's curvature along a direction that the optimiser's model gave, so its size is a lower limit. Stiff vibrations are the harmonic ones above 1300 cm⁻¹, of the atoms around the reacting bonds alone. Where a molecule has no bound empty level, its LUMO is a state of its box. The dipole is the whole cell's, and is positive where its positive end is on top.", "in_order": [{"state": "the surface before the step", "is": "a minimum", "lengths_Å": {"N101–H102": 1.01}, "stiff_vibrations_per_cm": [3510, 3510], "bonded_neighbours_Å": {"N95": "H96 1.01, Ti78 2.03, Ti81 2.03, Ti82 2.03", "N101": "H102 1.01, Ti81 2.03, Ti84 2.03, Ti80 2.03", "H102": "N101 1.01"}, "bader_charges_e": {"N95": -1.45, "N101": -1.45, "H102": 0.35}, "work_function_eV": 2.49, "dipole_e_Å": 1.76}, {"state": "the arriving gas", "is": "a molecule of ZrC₁₁H₂₃N₃", "lengths_Å": {"Zr121–N142": 2.07}, "bonded_neighbours_Å": {"Zr121": "N151 2.06, N133 2.06, N142 2.07, C125 2.54, C126 2.56, C124 2.57, C123 2.59, C122 2.59", "N142": "C141 1.44, C143 1.45, Zr121 2.07"}, "bader_charges_e": {"Zr121": 2.31, "N142": -1.25}, "homo_lumo_gap_eV": {"r²SCAN+rVV10": 3.54}}, {"state": "the path's start", "is": "a minimum", "energy_eV": -0.96, "lengths_Å": {"H102–N142": 2.49, "Zr121–N101": 4.7, "N101–H102": 1.02, "Zr121–N95": 4.55, "Zr121–N142": 2.09}, "bonded_neighbours_Å": {"N95": "H96 1.02, Ti81 2.03, Ti78 2.03, Ti82 2.04", "N101": "H102 1.02, Ti80 2.02, Ti81 2.03, Ti84 2.03", "H102": "N101 1.02", "Zr121": "N133 2.07, N151 2.08, N142 2.09, C123 2.52, C124 2.54, C122 2.54, C125 2.58, C126 2.59", "N142": "C143 1.45, C141 1.46, Zr121 2.09"}, "bader_charges_e": {"N95": -1.46, "N101": -1.46, "H102": 0.38, "Zr121": 2.3, "N142": -1.24, "sum over the atoms from the gas": 0.0}, "work_function_eV": 2.49, "dipole_e_Å": 1.76}, {"state": "saddle 1", "is": "a saddle", "energy_eV": -0.03, "lengths_Å": {"H102–N142": 1.17, "Zr121–N101": 4.4, "N101–H102": 1.48, "Zr121–N95": 4.27, "Zr121–N142": 2.28}, "angles_deg": {"N101–H102–N142": 166, "Zr121–N142–H102": 120, "H102–N101–Zr121": 18, "N142–Zr121–N101": 28}, "imaginary_wavenumber_per_cm": 467, "bonded_neighbours_Å": {"N95": "H96 1.02, Ti81 2.02, Ti78 2.04, Ti82 2.05", "N101": "Ti84 1.96, Ti81 1.96, Ti80 1.97", "H102": "N142 1.17", "Zr121": "N151 2.05, N133 2.07, N142 2.28, C123 2.50, C124 2.52, C122 2.52, C126 2.55, C125 2.55", "N142": "H102 1.17, C143 1.47, C141 1.48, Zr121 2.28"}, "bader_charges_e": {"N95": -1.45, "N101": -1.5, "H102": 0.49, "Zr121": 2.25, "N142": -1.19}, "work_function_eV": 1.48, "dipole_e_Å": 2.27}, {"state": "intermediate 1", "is": "a minimum", "energy_eV": -0.04, "lengths_Å": {"H102–N142": 1.09, "Zr121–N101": 4.52, "N101–H102": 1.65, "Zr121–N95": 4.36, "Zr121–N142": 2.31}}, {"state": "intermediate 2", "is": "a minimum", "energy_eV": 0.24, "lengths_Å": {"H102–N142": 1.04, "Zr121–N101": 3.62, "N101–H102": 2.36, "Zr121–N95": 4.39, "Zr121–N142": 2.37}}, {"state": "saddle 2", "is": "a saddle", "energy_eV": 0.51, "lengths_Å": {"H102–N142": 1.04, "Zr121–N101": 2.57, "N101–H102": 2.38, "Zr121–N95": 3.9, "Zr121–N142": 2.35}, "angles_deg": {"N101–H102–N142": 124, "Zr121–N142–H102": 94, "H102–N101–Zr121": 64, "N142–Zr121–N101": 77}, "imaginary_wavenumber_per_cm": 83, "bonded_neighbours_Å": {"N95": "H96 1.02, Ti78 1.99, Ti81 2.01, Ti82 2.03", "N101": "Ti84 1.98, Ti81 2.04, Ti80 2.10, Zr121 2.57", "H102": "N142 1.04", "Zr121": "N151 2.06, N133 2.13, N142 2.35, N101 2.57, C126 2.45, C122 2.51, C125 2.83, C152 2.89", "N142": "H102 1.04, C141 1.48, C143 1.48, Zr121 2.35"}, "bader_charges_e": {"N95": -1.49, "N101": -1.6, "H102": 0.45, "Zr121": 2.35, "N142": -1.15}, "work_function_eV": 2.56, "dipole_e_Å": 1.72, "other_bonds_since_the_reactants": "Zr121–C124 parted"}, {"state": "the path's end", "is": "a minimum", "energy_eV": 0.38, "lengths_Å": {"H102–N142": 1.04, "Zr121–N101": 2.39, "N101–H102": 2.4, "Zr121–N95": 3.79, "Zr121–N142": 2.35}, "bonded_neighbours_Å": {"N95": "H96 1.02, Ti78 1.98, Ti81 2.01, Ti82 2.03", "N101": "Ti84 1.99, Ti81 2.06, Ti80 2.10, Zr121 2.39", "H102": "N142 1.04", "Zr121": "N151 2.07, N133 2.12, N142 2.35, N101 2.39, C126 2.41, C122 2.62", "N142": "H102 1.04, C141 1.47, C143 1.49, Zr121 2.35"}, "bader_charges_e": {"N95": -1.49, "N101": -1.63, "H102": 0.45, "Zr121": 2.35, "N142": -1.15}, "work_function_eV": 2.83, "dipole_e_Å": 1.58, "other_bonds_since_the_reactants": "Zr121–C123, Zr121–C124 and Zr121–C125 parted"}, {"state": "the surface after the step", "is": "a minimum", "lengths_Å": {"Zr121–N101": 2.11, "Zr121–N95": 3.65}, "stiff_vibrations_per_cm": [3504], "bonded_neighbours_Å": {"N95": "H96 1.01, Ti82 2.01, Ti78 2.02, Ti81 2.03", "N101": "Ti80 2.05, Ti84 2.06, Ti81 2.07, Zr121 2.11", "Zr121": "N133 2.10, N101 2.11, N151 2.12, C122 2.57, C123 2.58, C124 2.61, C125 2.63, C126 2.63"}, "bader_charges_e": {"N95": -1.47, "N101": -1.65, "Zr121": 2.33}, "work_function_eV": 2.76, "dipole_e_Å": 1.62}, {"state": "the leaving gas", "is": "a molecule of C₂H₇N", "lengths_Å": {"H102–N142": 1.01}, "bonded_neighbours_Å": {"H102": "N142 1.01", "N142": "H102 1.01, C141 1.45, C143 1.45"}, "bader_charges_e": {"H102": 0.34, "N142": -1.03}, "homo_lumo_gap_eV": {"r²SCAN+rVV10": 5.14}}]}, "structures": {"about": "Positions in Å of the reacting groups and the atoms that hold them, with the vacuum along +z. The slab is periodic in its plane, so two bonded atoms may be printed a cell apart. The minima and saddles are r²SCAN+rVV10's.", "the path's start": "Ti78 0.86 4.48 14.30; Ti80 6.04 1.50 14.31; Ti81 3.45 2.99 14.29; Ti82 3.45 5.97 14.26; Ti84 6.04 4.48 14.28; N95 2.59 4.48 15.36; H96 2.65 4.56 16.37; N101 5.17 3.00 15.36; H102 5.09 3.09 16.37; Zr121 4.25 4.87 19.58; C122 6.56 5.85 19.98; C123 5.66 6.51 20.85; C124 4.79 7.30 20.06; C125 5.15 7.12 18.70; C126 6.24 6.23 18.65; H127 7.34 5.17 20.28; H128 5.64 6.43 21.93; H129 3.98 7.91 20.44; H130 4.66 7.57 17.85; H131 6.73 5.89 17.75; C132 2.51 4.67 22.16; N133 3.59 4.10 21.38; C134 4.40 3.22 22.19; H135 1.86 3.89 22.58; H136 2.88 5.27 23.01; H137 1.89 5.33 21.54; H138 3.80 2.39 22.60; H139 4.85 3.74 23.05; H140 5.21 2.79 21.60; C141 4.35 1.92 18.88; N142 5.15 3.13 18.85; C143 6.52 2.79 18.52; H144 4.26 1.47 17.88; H145 4.80 1.16 19.54; H146 3.35 2.11 19.26; H147 6.96 2.12 19.28; H148 6.57 2.26 17.56; H149 7.15 3.68 18.45; C150 1.72 6.71 18.69; N151 2.38 5.43 18.84; C152 1.40 4.37 18.70; H153 0.97 6.86 19.48; H154 1.19 6.79 17.73; H155 2.43 7.53 18.75; H156 1.86 3.38 18.76; H157 0.63 4.42 19.48; H158 0.89 4.42 17.72", "saddle 1": "Ti78 0.85 4.48 14.29; Ti80 6.02 1.53 14.37; Ti81 3.48 2.99 14.35; Ti82 3.44 5.97 14.24; Ti84 6.02 4.45 14.36; N95 2.59 4.49 15.36; H96 2.59 4.62 16.37; N101 5.16 3.00 15.36; H102 4.98 3.19 16.82; Zr121 4.30 4.86 19.26; C122 6.67 5.61 19.69; C123 5.84 6.28 20.62; C124 5.02 7.18 19.91; C125 5.34 7.07 18.53; C126 6.35 6.09 18.39; H127 7.40 4.85 19.92; H128 5.83 6.13 21.69; H129 4.27 7.83 20.34; H130 4.88 7.61 17.71; H131 6.79 5.78 17.46; C132 2.73 4.09 21.89; N133 3.87 3.87 21.02; C134 4.91 3.16 21.73; H135 2.28 3.14 22.20; H136 3.01 4.64 22.80; H137 1.96 4.68 21.38; H138 4.58 2.14 22.01; H139 5.21 3.67 22.66; H140 5.80 3.04 21.11; C141 4.02 1.98 18.22; N142 4.96 3.09 17.98; C143 6.32 2.58 18.21; H144 4.20 1.18 17.50; H145 4.12 1.60 19.24; H146 2.99 2.32 18.07; H147 6.49 2.36 19.27; H148 6.46 1.66 17.64; H149 7.06 3.30 17.86; C150 1.87 6.97 18.67; N151 2.46 5.66 18.83; C152 1.42 4.64 18.77; H153 1.20 7.21 19.51; H154 1.27 7.03 17.75; H155 2.64 7.75 18.61; H156 1.82 3.65 19.04; H157 0.62 4.86 19.49; H158 0.98 4.56 17.77", "saddle 2": "Ti78 0.86 4.48 14.29; Ti80 6.02 1.51 14.38; Ti81 3.48 2.97 14.39; Ti82 3.45 5.97 14.21; Ti84 6.00 4.42 14.45; N95 2.57 4.50 15.31; H96 2.84 4.58 16.29; N101 5.15 3.01 15.56; H102 5.25 1.03 16.88; Zr121 5.04 3.35 18.11; C122 7.47 3.90 18.32; C123 7.49 3.66 19.71; C124 6.79 4.69 20.35; C125 6.29 5.56 19.37; C126 6.75 5.11 18.10; H127 7.99 3.32 17.57; H128 7.94 2.81 20.20; H129 6.59 4.75 21.41; H130 5.70 6.44 19.54; H131 6.63 5.62 17.16; C132 3.72 3.57 20.98; N133 4.48 2.74 20.07; C134 5.20 1.81 20.91; H135 3.00 2.98 21.57; H136 4.38 4.06 21.72; H137 3.18 4.36 20.47; H138 4.52 1.17 21.49; H139 5.82 2.35 21.64; H140 5.87 1.17 20.34; C141 4.19 0.15 18.35; N142 5.30 1.03 17.92; C143 6.60 0.38 18.22; H144 4.38 -0.89 18.05; H145 4.08 0.20 19.43; H146 3.26 0.47 17.89; H147 6.51 -0.23 19.12; H148 6.89 -0.26 17.38; H149 7.38 1.12 18.38; C150 2.93 5.85 18.39; N151 3.31 4.48 18.13; C152 2.16 3.59 18.25; H153 2.62 6.01 19.43; H154 2.07 6.13 17.75; H155 3.75 6.53 18.17; H156 2.47 2.54 18.13; H157 1.68 3.67 19.23; H158 1.42 3.80 17.46", "the path's end": "Ti78 0.86 4.48 14.29; Ti80 6.02 1.51 14.38; Ti81 3.48 2.97 14.38; Ti82 3.45 5.96 14.21; Ti84 6.01 4.43 14.44; N95 2.56 4.50 15.31; H96 2.80 4.56 16.30; N101 5.16 3.02 15.56; H102 5.22 1.00 16.86; Zr121 5.09 3.41 17.91; C122 7.61 3.93 18.36; C123 7.98 3.90 19.71; C124 7.41 5.00 20.36; C125 6.66 5.72 19.43; C126 6.79 5.10 18.16; H127 8.00 3.29 17.57; H128 8.58 3.13 20.18; H129 7.48 5.21 21.42; H130 6.08 6.62 19.63; H131 6.59 5.57 17.21; C132 4.17 3.86 20.92; N133 4.90 3.02 19.99; C134 5.63 2.08 20.81; H135 3.47 3.27 21.53; H136 4.87 4.35 21.62; H137 3.61 4.64 20.42; H138 4.95 1.44 21.40; H139 6.27 2.61 21.53; H140 6.29 1.44 20.23; C141 4.20 0.28 18.45; N142 5.31 1.07 17.89; C143 6.61 0.41 18.19; H144 4.32 -0.79 18.22; H145 4.16 0.40 19.53; H146 3.26 0.60 18.02; H147 6.52 -0.21 19.07; H148 6.90 -0.21 17.34; H149 7.39 1.15 18.37; C150 3.02 5.89 18.35; N151 3.35 4.51 18.09; C152 2.21 3.65 18.38; H153 2.75 6.07 19.40; H154 2.15 6.20 17.75; H155 3.86 6.55 18.10; H156 2.47 2.59 18.23; H157 1.86 3.75 19.41; H158 1.37 3.86 17.70"}, "notes_on_the_results": {"doubts": ["What leaves is still bonded at the path's end (Zr121–N142), yet its leaving costs little or nothing. The surface's rearrangement afterwards probably hides that cost, so the desorption energy and the largest rise may be far too low.", "Another proposed path, which might be lower, came to nothing in DFT. What stays took another site.", "In saddle 2 the molecule comes within 2.6 Å of its periodic image, so the values are those of a crowded layer."]}, "run_times": ["search for the step's paths with the learned potential PET-MAD and D3(BJ) (158 atoms): 6,772 s on 16 vCPUs (Intel Xeon).", "first guesses at the step's saddles with the learned potential PET-MAD and D3(BJ) (158 atoms): 618 s on 16 vCPUs (Intel Xeon).", "searches for saddles and their ends with a learned potential, and not DFT, 3 runs (158 atoms): 23 to 320 s each on one shared H100.", "turning groups about their bonds, with no energies: 5 s on 4 vCPUs (Intel Xeon).", "relaxations with a learned potential, and not DFT, 2 runs (148 to 158 atoms): 39 to 43 s each on one shared H100.", "checks of the proposed structures with the learned potential PET-MAD and D3(BJ), 2 runs (158 atoms): 95 to 729 s each on 8 vCPUs (AMD EPYC, Intel Xeon).", "r²SCAN+rVV10 relaxation in our DFT code, with the learned potential PET-MAD choosing the steps, 10 runs (120 to 158 atoms): 210 to 1,985 s each on 16 vCPUs (AMD EPYC, Intel Xeon).", "r²SCAN+rVV10 single point in our DFT code, with a search for lower electronic states, 16 runs (120 to 158 atoms): 650 to 2,304 s each on 16 vCPUs (AMD EPYC, AMD EPYC 9755, Intel Xeon, Intel Xeon 6975P-C).", "r²SCAN+rVV10 relaxation of a molecule in our DFT code, with the learned potential PET-MAD choosing the steps (38 atoms): 38 s on 16 vCPUs (AMD EPYC).", "r²SCAN+rVV10 single point of a molecule in our DFT code, with a search for lower electronic states (38 atoms): 39 s on 16 vCPUs (AMD EPYC).", "r²SCAN+rVV10 search for saddles and their ends in our DFT code, with the learned potential PET-MAD choosing the steps (158 atoms): 42,206 s on 16 vCPUs (AMD EPYC).", "search for the lowest product with the learned potential PET-MAD and D3(BJ) (158 atoms): 900 s on 16 vCPUs (AMD EPYC).", "r²SCAN+rVV10 relaxation of a molecule in our DFT code, with the learned potential PET-MAD choosing the steps, 2 runs (10 atoms): 24 to 79 s each on 8 vCPUs (AMD EPYC, Intel Xeon).", "r²SCAN+rVV10 single point of a molecule in our DFT code, with a search for lower electronic states, 2 runs (10 atoms): 23 to 30 s each on 8 vCPUs (AMD EPYC, Intel Xeon).", "rev-vdW-DF2 single point of a molecule in our DFT code, with a search for lower electronic states (38 atoms): 43 s on 16 vCPUs (Intel Xeon).", "RPBE single point of a molecule in our DFT code, with a search for lower electronic states (38 atoms): 23 s on 16 vCPUs (Intel Xeon).", "rev-vdW-DF2 single point of a molecule in our DFT code, with a search for lower electronic states (10 atoms): 22 s on 8 vCPUs (Intel Xeon).", "RPBE single point of a molecule in our DFT code, with a search for lower electronic states (10 atoms): 13 s on 8 vCPUs (Intel Xeon).", "rev-vdW-DF2 single point in our DFT code, with a search for lower electronic states (120 atoms): 381 s on 16 vCPUs (AMD EPYC).", "RPBE single point in our DFT code, with a search for lower electronic states (120 atoms): 455 s on 16 vCPUs (AMD EPYC).", "rev-vdW-DF2 single points on 5 structures in our DFT code, with a search for lower electronic states (158 atoms): 4,530 s on 16 vCPUs (Intel Xeon).", "RPBE single points on 5 structures in our DFT code, with a search for lower electronic states (158 atoms): 3,192 s on 16 vCPUs (Intel Xeon).", "r²SCAN+rVV10 force constants by finite differences in our DFT code, 7 runs (38 to 158 atoms): 513 to 14,165 s each on 16 vCPUs (AMD EPYC, Intel Xeon).", "r²SCAN+rVV10 force constants by finite differences in our DFT code (10 atoms): 257 s on 8 vCPUs (Intel Xeon)."]}